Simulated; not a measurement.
{"formula": "TiMnGe", "space_group": "Pnma", "property": "orbital make-up of the electronic states", "method": {"name": "r²SCAN, with Löwdin's projections of the states", "program": "our DFT code", "known_error": "In our tests on 61 crystals, our DFT code and VASP agreed within 0.05 eV on a centre and 1 point on a share nine times in ten, but another choice of orbitals often changes a share by 10 to 60% of itself, and typically moves a centre by 0.1 eV, or by 0.3 for an early metal's d and 0.7 for a metal's p."}, "notes": ["Our DFT code projects the states on free atoms' orbitals, made orthogonal by Löwdin's method, and our own script averages over energy, so counts and shares are approximate.", "A shell's centre is the mean energy of the middle 80% of its filled states, over all its element's atoms, and its marks are the means around their 10% and 90% points. Its count includes its share of the bonds, so a formally empty shell has one too.", "Energies are from the Fermi level, and states are counted down to −12 eV, or −17 for Ti 3d, Ge 4s and Ge 4p. A shell may have gaps between its marks, so its centre is a mean and needn't be a level. Weight in a distant band can pull a mark far out, and the centre too.", "Densities of states are of both spins, and are converged to about 5%, except beside narrow peaks and in dips. Those at the Fermi level are averaged over about 0.1 eV, so beside a steep edge they take in its tail.", "The rest of the states lies in shells that aren't named, such as most elements' outer s, or in no orbital, as between the atoms. Most metals' empty p shells aren't projected on, so their neighbours' counts and shares take in part of that weight.", "The remaining notes are on the crystal's structure and ground state.", "r²SCAN can give a metal moments that are too large, or that the real one lacks, and can choose the wrong order.", "r²SCAN's large moments on Mn made several metals' volumes over 5% too large in our tests."], "caution": "The crystal's structure or ground state is in some doubt; see the notes after the results.", "structure": {"cell": {"a": 6.311, "b": 3.754, "c": 7.657}, "sites": [["Ti", "4c", 0.0349, 0.25, 0.1787], ["Mn", "4c", 0.1439, 0.25, 0.5597], ["Ge", "4c", 0.2546, 0.25, 0.8689]], "relaxed_in": "r²SCAN", "starting_structure": "a calculated one from the Open Quantum Materials Database"}, "values": {"filled_shells": {"Ti 3d": {"electrons_per_atom": 3.0, "centre_eV": -1.78, "lower_mark_eV": -5.0, "upper_mark_eV": -0.4}, "Mn 3d": {"electrons_per_atom": 5.7, "centre_eV": -2.95, "lower_mark_eV": -4.5, "upper_mark_eV": -1.0}, "Ge 4s": {"electrons_per_atom": 1.4, "centre_eV": -9.61, "lower_mark_eV": -10.6, "upper_mark_eV": -6.3}, "Ge 4p": {"electrons_per_atom": 3.4, "centre_eV": -3.51, "lower_mark_eV": -5.5, "upper_mark_eV": -1.4}}, "states_at_the_fermi_level_per_eV_per_atom": 0.22, "mean_states_per_eV_per_atom_in_ranges_from_the_fermi_level": {"−1.5 to 0 eV": 0.62, "−0.3 to 0 eV": 0.38, "0 to 0.3 eV": 0.52, "0 to 1.5 eV": 0.91}, "shares_at_the_fermi_level_percent": {"Ti 3d": 55, "Mn 3d": 32, "Ge 4p": 6, "the rest": 7}, "states_at_the_fermi_level_per_eV_per_atom_of_its_element": {"Ti 3d": 0.36, "Mn 3d": 0.21, "Ge 4s": 0.003, "Ge 4p": 0.039}}, "ground_state": {"method": "r²SCAN", "program": "our DFT code", "energy_above_hull_meV_per_atom": 30, "magnetic_order": "antiferromagnetic"}, "notes_on_the_results": {"notes": ["Within 1.5 eV of the Fermi level the density of states, per eV and atom and averaged over about 0.1 eV, is highest (1.35) at +1.35 eV. Within 1.5 eV of the Fermi level it is lowest (0.22) at the Fermi level.", "The remaining notes are on the crystal's structure and ground state.", "The crystal lies 30 meV per atom above another structure of this formula, one from the Materials Project in space group P-62m.", "Against the structure on which the magnetic orders were first compared, the lowest one's relaxation strains the crystal by up to 2.7% and shifts atoms by up to 0.07 Å."]}, "run_times": {"this_property": ["Our DFT code, r²SCAN single point with density of states (12 atoms, 300 k-points, 1,782-point k-mesh for the density of states, spin-polarised): 1.7 min on 16 vCPUs (AMD EPYC)."]}}